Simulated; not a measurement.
{"formula": "Ba3TiS5", "space_group": "I4/mcm", "property": "point defect", "of": {"defect": "Yb on Ba's site", "site_is_one_of": [["Ba", "4a", 0, 0, 0.25], ["Ba", "8h", 0.1612, 0.6612, 0]]}, "method": {"name": "r²SCAN+rVV10 supercell at one k-point, searched from several starting structures in PBEsol, corrected for its size, and set against HSE06's band edges", "program": "VASP 6.6.1, with our DFT code for the band edges and the permittivity, and pydefect 0.10.1 for the correction", "known_error": "Levels of a 4f shell weren't checked against measurement, but in r²SCAN Eu's lay 1.1 and 2.9 eV nearer the valence band, in two crystals, than an empirical model of spectra puts them; formation energies were 0.5 eV off for Schottky and Frenkel pairs, nearly all in halides, and a like calculation of neutral oxygen vacancies was 0.8 eV off."}, "notes": ["Charges from +2 to −2 were calculated, in a supercell of 72 atoms whose images lie 11.9 Å apart. There, at one mean-value k-point, away from Γ, VASP relaxed 18 defect structures with PBEsol, and then, with r²SCAN+rVV10, the best at each charge that the defect held. A relaxation stops, often at its first step in the second functional, once it is predicted to gain under 4 meV more in the first or 8 meV in the second, and that gain is counted. One that runs out of steps may have up to 50 meV left. The size correction (after Kumagai and Oba) uses a static permittivity of 14 to 24 by axis.", "An electron that might trap itself beside it wasn't sought. Only the nearest neighbours are listed, so longer bonds may be left out.", "The remaining notes are on the crystal's structure and ground state.", "The gap in r²SCAN+rVV10 is typically 20 to 30% too narrow, by our tests."], "caution": "Some of these results are doubtful; see the notes after them.", "structure": {"cell": {"a": 8.421, "c": 13.869}, "sites": [["Ba", "4a", 0, 0, 0.25], ["Ba", "8h", 0.1612, 0.6612, 0], ["Ti", "4b", 0, 0.5, 0.25], ["S", "4c", 0, 0, 0], ["S", "16l", 0.1492, 0.6492, 0.3478]], "relaxed_in": "r²SCAN+rVV10", "starting_structure": "a measured one from the Crystallography Open Database"}, "values": {"stable_charges": null, "transition_levels": null, "formation_energy_with_fermi_level_at_valence_band_top_eV": null, "formation_energy_with_fermi_level_in_mid_gap_eV": null}, "ground_state": {"method": "r²SCAN+rVV10", "program": "our DFT code", "energy_above_hull_meV_per_atom": 0, "magnetic_order": "none"}, "notes_on_the_results": {"notes": ["The band edges are HSE06's, by our DFT code, 2.2 eV apart. Aligned by the mean electrostatic potential, HSE06's valence-band top lies 0.33 eV below r²SCAN+rVV10's, and its conduction-band bottom 0.26 eV above r²SCAN+rVV10's, whose gap is 1.61 eV with the supercell's settings. Unless it is said below, a deep level stays put while those edges move, so its depth changes by that edge's shift.", "The defect's levels aren't settled, since at a charge of +2, +1, 0, −1 and −2 a run didn't finish or didn't settle.", "The study goes on without counting those runs of the defect, so none of the numbers below is settled. That leaves no calculated state at a charge of +2, +1, −1 and −2, though one there may be stable. It may lie far lower, so any formation energy below may be far too high, and any charge beyond those that were calculated is a guess. The states that are counted give no level in the gap.", "At a charge of 0, it has 5 S at 2.75 to 2.98 Å and 2 Ti at 3.63 to 3.67 Å, where Ba had 10 S at 3.48 Å and 4 Ti at 4.21 Å (of which 2 Ti are now 4.88 to 5.03 Å away and 5 S are now 3.87 to 4.46 Å away), and lies 0.9 Å off the site.", "Formation energy, not settled: 1.64 eV with the Fermi level in mid-gap (1.64 eV at the valence-band top and 1.64 eV at the conduction-band bottom), under the conditions of growth that favour the defect most, with chemical potentials, counted from the elements at 0 K, of −3.53 eV for Yb and −3.52 eV for Ba, in equilibrium with solid Ba₂TiS₄ from the Materials Project and solid YbS from the Materials Project.", "At a charge of +2, +1, 0, −1 and −2 at least one starting structure didn't settle, or rearranged the whole cell, and is left out. It didn't settle on every site, so a lower one may have been missed. Where Yb has a partly filled d or f shell, its levels are less sure, since r²SCAN misplaces such a shell. Spin–orbit coupling is left out, though it is strong in the f shell of Yb. Not every starting structure settled in the search for a distortion that traps a hole at a charge of 0, so a lower state at a charge of +1 may have been missed."]}, "run_times": {"this_property": ["Our DFT code, r²SCAN single point, 2 runs (18 atoms): 11 s (3×3×3 k-mesh) and 15 s (75 k-points) on 4 vCPUs (AMD EPYC).", "Our DFT code, r²SCAN single point with band energies (18 atoms, 3×3×3 k-mesh, bands at 38 k-points): 11 s on 16 vCPUs (AMD EPYC).", "Our DFT code, r²SCAN single point with band energies, 2 runs (18 atoms): 17 s (75 k-points, bands at 4 k-points) and 19 s (3×3×3 k-mesh, bands at 17 k-points) on 4 vCPUs (AMD EPYC).", "Our DFT code, HSE06 single point with band energies (18 atoms, 3×3×3 k-mesh, bands at 3 k-points): 1.9 min on 16 vCPUs (AMD EPYC).", "Our DFT code, r²SCAN DFPT Γ-point phonons, permittivity and Born charges with their ground state (18 atoms, 32 k-points, further k-points of its own for the field's response): 56 s on 16 vCPUs (AMD EPYC).", "pydefect, finite-size charge corrections, 4 runs: 2 to 6 s each on 4 vCPUs (AMD EPYC), summing to 15 s.", "Its runs, timed or not, include those on the perfect crystal, and any on an element, but not those behind its hull of competing phases."]}}